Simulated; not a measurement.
{"material": "amorphous Si₅₈N₂₆H₁₆ at 2.060 g/cm³", "family": "covalent amorphous films", "design": {"base": "Si", "second": "N", "second_percent": 26, "third": "H", "third_percent": 16, "fourth": null, "fourth_percent": 0, "packing": 82}, "nominal_atomic_percent": {"H": 16.0, "N": 26.0, "Si": 58.0}, "method": "One cell of this glass, which learned potentials quenched from the melt and DFT then relaxed. One cell's values scatter about the glass's. Springs hindered gas molecules from forming while it was hot, and where there is Si they also hinder any O from bonding to C or H. The density is an input. So fast a quench leaves far more dangling bonds than a real film has, and the composition may really crystallise or unmix. VASP then calculated the cells in r²SCAN+rVV10 at one k-point, without spin. A cell counts as relaxed if no force is over 0.15 eV/Å. A learned potential proposes how the ions follow a strain or a field, and directions in which it slides are pinned. That can leave one cell's modulus a fifth too high. The moduli are Voigt's averages, an upper bound. Neighbours are counted within 0.4 Å of the sum of their covalent radii but not across four-membered rings, and their means are over the atoms other than hydrogen. The mean bond length averages each kind of bond's median, and leaves out bonds to hydrogen. The formation energy is from the elements' crystals and molecules, whose runs had their own cutoff and k-meshes, with no correction. The electrons' responses are plain r²SCAN's. The spectrum is of independent electrons on a finer mesh, with the empty bands raised by HSE06's shift. The index is at 633 nm, from ε∞ in a finite field, with that spectrum's dispersion. A defect's absorption can pull a cell's index below √ε∞.", "check_against_measurements": {"summary": "Against measurements on deposited films, at their measured densities, this method's mean error, and its root-mean-square error in a change, were: Young's modulus 15% high and 31% (9 cases, and 4 with no value); index 31% high and 76% (10 cases, and 7 with no value); dielectric constant κ 4% low and 23% (13 cases, and 1 with no value). Over amorphous materials of all sorts, they were 1% high and 2% for 50 bond lengths, and 1% high and 13% for 53 coordination numbers. The index did no better than predicting no change. No formation energy or thermal conductivity was compared.", "properties": {"Young's modulus": {"bar": "missed, with an error in a change of 31%, against a bar of 22% and 143% for predicting no change", "least_change_taken_as_resolved": "37%"}, "dielectric constant κ": {"bar": "missed, with an error in a change of 23%, against a bar of 15% and 40% for predicting no change", "least_change_taken_as_resolved": "27%"}, "mean bond length": {"bar": "missed, with an error in a change of 2.7% among films, against a bar of 2% and 22% for predicting no change", "least_change_taken_as_resolved": "4%"}, "mean coordination number": {"bar": "missed, with an error in a change of 13% (15% among films), against a bar of 10% and 69% for predicting no change", "least_change_taken_as_resolved": "17%"}}, "failed": {"refractive index": "an error in a change of 76%, against a bar of 3.5% and 18% for predicting no change"}}, "atoms_in_the_cell": {"H": 18, "N": 30, "Si": 66}, "density_g_per_cm3": 2.06, "youngs_modulus_gpa": 95.393, "mean_coordination": 3.656, "mean_bond_length_angstrom": 2.055, "formation_energy_ev_per_atom": -0.319, "pressure_gpa": -3.148, "bulk_modulus_gpa": 56.719, "shear_modulus_gpa": 39.106, "hse06_gap_between_levels_at_gamma_ev": 0.715, "failures": ["It gave no response to a field. Its ε∞ was very uneven or far too large, as a level in the gap can make it, and is left out."], "structure_from_the_learned_potential": {"cubic_cell_side_angstrom": 12.271, "positions_angstrom": {"H": [[8.095, 11.422, 12.188], [2.403, 7.662, 12.152], [1.078, 0.427, 7.538], [9.433, 3.576, 10.481], [11.827, 3.116, 8.17], [7.575, 1.586, 1.915], [0.801, 4.636, 7.24], [9.142, 5.478, 2.638], [9.615, 9.722, 2.361], [7.572, 5.582, 10.25], [7.699, 10.574, 3.032], [9.981, 6.533, 10.522], [10.101, 1.819, 0.349], [9.382, 7.329, 6.373], [0.734, 5.321, 10.073], [10.445, 1.159, 8.155], [7.906, 0.311, 8.538], [9.92, 11.416, 9.507]], "N": [[6.003, 6.15, 4.218], [1.827, 9.142, 7.757], [11.519, 8.831, 6.194], [1.291, 11.737, 7.279], [9.768, 9.135, 10.695], [4.648, 8.363, 8.273], [8.99, 9.376, 4.897], [12.25, 5.763, 2.354], [7.464, 5.626, 0.637], [11.958, 9.889, 8.827], [7.096, 8.949, 9.649], [2.478, 7.306, 9.767], [5.009, 10.604, 10.238], [8.109, 7.643, 2.744], [0.095, 7.024, 8.217], [2.565, 6.574, 7.103], [9.202, 3.941, 11.401], [9.306, 9.46, 7.855], [2.251, 11.168, 9.903], [10.144, 7.312, 0.759], [4.92, 7.968, 11.161], [7.543, 10.973, 11.459], [11.911, 3.664, 0.207], [10.983, 7.896, 3.512], [0.453, 8.511, 1.377], [0.139, 6.352, 5.42], [12.244, 7.652, 11.054], [5.564, 7.353, 1.699], [5.265, 10.049, 0.682], [7.544, 8.338, 0.056]], "Si": [[5.812, 8.437, 0.379], [8.065, 9.355, 11.043], [9.416, 8.665, 3.371], [6.938, 11.791, 7.715], [1.754, 9.368, 2.343], [0.993, 8.638, 12.045], [5.825, 11.188, 11.683], [6.397, 7.556, 3.271], [1.322, 10.606, 8.56], [2.131, 11.734, 5.74], [0.886, 6.074, 6.965], [4.722, 1.063, 11.608], [3.504, 7.009, 11.111], [9.028, 1.498, 4.845], [7.268, 0.135, 5.503], [3.127, 1.432, 1.053], [5.65, 9.217, 4.816], [9.515, 4.057, 2.489], [3.375, 3.261, 7.23], [2.815, 5.63, 4.023], [11.806, 0.221, 2.214], [1.331, 11.53, 3.46], [0.888, 2.686, 11.641], [3.65, 1.212, 6.057], [5.068, 4.94, 3.323], [2.958, 7.888, 8.166], [7.928, 2.5, 3.05], [3.889, 11.875, 9.83], [5.908, 8.188, 6.937], [2.237, 8.099, 4.172], [0.135, 8.672, 7.677], [12.168, 7.967, 4.825], [11.406, 1.576, 5.162], [3.468, 10.027, 4.734], [0.791, 6.765, 9.793], [8.369, 7.169, 1.063], [5.661, 3.253, 10.765], [10.513, 7.652, 11.315], [0.406, 5.262, 4.077], [7.647, 4.673, 11.431], [4.874, 0.598, 7.957], [5.835, 5.996, 5.979], [1.003, 0.49, 0.39], [10.287, 10.022, 9.232], [1.909, 10.826, 11.617], [3.577, 10.435, 1.102], [11.525, 7.323, 1.947], [9.77, 8.761, 6.335], [4.242, 4.885, 11.838], [5.413, 2.89, 8.341], [10.215, 3.309, 0.391], [5.769, 5.66, 1.2], [6.012, 3.027, 4.281], [3.555, 5.41, 6.23], [0.509, 4.271, 1.586], [7.609, 10.417, 4.513], [0.104, 2.272, 3.09], [10.832, 3.809, 4.409], [9.157, 3.434, 6.17], [5.219, 0.846, 4.379], [2.608, 3.701, 0.704], [3.589, 12.1, 2.804], [7.553, 9.492, 8.062], [5.354, 8.967, 9.777], [10.849, 2.352, 7.353], [6.755, 3.849, 6.488]]}}, "structure_relaxed_by_dft": {"cubic_cell_side_angstrom": 12.271, "positions_angstrom": {"H": [[8.162, 11.467, 12.079], [2.456, 7.576, 12.199], [1.132, 0.451, 7.586], [9.491, 3.66, 10.48], [11.807, 3.192, 8.132], [7.517, 1.672, 1.919], [0.739, 4.627, 7.212], [9.157, 5.52, 2.635], [9.613, 9.75, 2.348], [7.55, 5.591, 10.238], [7.677, 10.611, 3.049], [10.029, 6.484, 10.508], [10.052, 1.833, 0.416], [9.387, 7.318, 6.371], [0.727, 5.308, 10.064], [10.442, 1.229, 8.207], [7.865, 0.321, 8.607], [9.919, 11.418, 9.524]], "N": [[6.011, 6.144, 4.217], [1.835, 9.141, 7.762], [11.522, 8.839, 6.177], [1.308, 11.754, 7.314], [9.776, 9.102, 10.666], [4.659, 8.333, 8.265], [9.003, 9.382, 4.888], [12.247, 5.751, 2.346], [7.447, 5.608, 0.637], [11.958, 9.886, 8.819], [7.096, 8.934, 9.651], [2.481, 7.301, 9.761], [5.014, 10.58, 10.222], [8.118, 7.65, 2.735], [0.093, 7.033, 8.205], [2.544, 6.56, 7.095], [9.196, 3.953, 11.41], [9.297, 9.465, 7.845], [2.267, 11.137, 9.926], [10.152, 7.305, 0.742], [4.929, 7.939, 11.157], [7.574, 10.949, 11.43], [11.873, 3.672, 0.202], [10.989, 7.904, 3.488], [0.46, 8.5, 1.359], [0.127, 6.355, 5.394], [12.262, 7.657, 11.039], [5.574, 7.352, 1.705], [5.302, 10.035, 0.646], [7.553, 8.299, 0.034]], "Si": [[5.827, 8.409, 0.367], [8.081, 9.328, 11.036], [9.422, 8.681, 3.351], [6.938, 11.8, 7.741], [1.757, 9.326, 2.352], [0.997, 8.643, 12.028], [5.86, 11.181, 11.651], [6.408, 7.559, 3.28], [1.325, 10.602, 8.573], [2.156, 11.725, 5.781], [0.854, 6.067, 6.948], [4.754, 1.064, 11.575], [3.513, 6.974, 11.1], [9.0, 1.555, 4.849], [7.29, 0.149, 5.527], [3.129, 1.373, 1.015], [5.678, 9.212, 4.837], [9.508, 4.093, 2.51], [3.225, 3.266, 7.342], [2.818, 5.638, 4.039], [11.967, 0.314, 2.206], [1.399, 11.513, 3.477], [0.803, 2.755, 11.434], [3.627, 1.259, 6.075], [5.044, 4.943, 3.336], [2.958, 7.87, 8.151], [7.898, 2.565, 3.062], [3.898, 11.855, 9.81], [5.92, 8.145, 6.937], [2.232, 8.076, 4.183], [0.14, 8.675, 7.664], [12.166, 7.972, 4.808], [11.353, 1.606, 5.175], [3.493, 10.029, 4.739], [0.794, 6.756, 9.776], [8.37, 7.145, 1.057], [5.678, 3.251, 10.737], [10.525, 7.632, 11.294], [0.406, 5.222, 4.062], [7.633, 4.673, 11.419], [4.861, 0.584, 7.943], [5.831, 5.971, 5.988], [1.031, 0.551, 0.31], [10.288, 10.024, 9.221], [1.961, 10.82, 11.651], [3.63, 10.402, 1.121], [11.525, 7.308, 1.933], [9.77, 8.756, 6.327], [4.231, 4.854, 11.853], [5.36, 2.883, 8.315], [10.186, 3.319, 0.408], [5.755, 5.648, 1.217], [5.976, 3.039, 4.308], [3.548, 5.361, 6.257], [0.498, 4.268, 1.554], [7.621, 10.431, 4.531], [0.081, 2.351, 3.152], [10.765, 3.855, 4.5], [9.091, 3.484, 6.215], [5.217, 0.846, 4.432], [2.561, 3.611, 0.62], [3.677, 11.93, 2.915], [7.541, 9.501, 8.065], [5.357, 8.941, 9.772], [10.817, 2.399, 7.357], [6.715, 3.825, 6.521]]}}, "run_times": ["melt and quenches on learned NEPs in LAMMPS, and an anneal on PET-MAD-S 1.6, 6 runs (110 to 114 atoms): 5,683 to 6,006 s each on 4 vCPUs (AMD EPYC).", "r²SCAN+rVV10 relaxation in VASP, 6 runs (110 to 114 atoms): 829 to 2,116 s each on 16 vCPUs (AMD EPYC, Intel Xeon).", "r²SCAN response to a field in VASP, 4 runs (110 to 114 atoms): 1,543 to 2,885 s each on 16 vCPUs (AMD EPYC, Intel Xeon).", "r²SCAN+rVV10 force constants in VASP, 4 runs (110 to 114 atoms): 817 to 1,521 s each on 16 vCPUs (AMD EPYC, Intel Xeon).", "r²SCAN+rVV10 elastic constants in VASP, 6 runs (110 to 114 atoms): 978 to 2,157 s each on 16 vCPUs (AMD EPYC, Intel Xeon).", "HSE06 levels in VASP, 4 runs (110 to 114 atoms): 136 to 164 s each on 16 vCPUs (AMD EPYC, Intel Xeon).", "r²SCAN optical spectrum in VASP, 4 runs (110 to 114 atoms): 460 to 869 s each on 16 vCPUs (AMD EPYC, Intel Xeon).", "r²SCAN response to a field in VASP (again, by damped steps, as the Born charges had missed their sum rule), 3 runs (110 to 114 atoms): 2,814 to 6,031 s each on 16 vCPUs (AMD EPYC, Intel Xeon)."]}